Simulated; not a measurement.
{"layers_of": "CH3C", "formula": "C2H3", "series": "Only the coverage changes.", "face": "C49-TiSi₂(021)", "about": "Part of a network of reactions for the thermal atomic layer deposition of TiSi2 on itself. The slab was cut from the crystal at rev-vdW-DF2's lattice (a = 3.537, b = 13.585, c = 3.572 Å), and is 8.6 Å thick, with its lowest 56% of atoms held and Si outermost. In rev-vdW-DF2 it had the lowest surface energy, by only 0.1%, of 34 endings of 9 low-index faces that aren't polar, each in its smallest cell, at chemical potentials midway between those of the film's equilibria with its two neighbouring solids. In rev-vdW-DF2's tests of this slab with Cl, CO and an adatom, a finer k-mesh than the energies' moved an energy of adsorption by up to 0.010 eV (0.7%), a wider cell (where the site was the same) by 0.01 eV (0.8%), and more held layers by 0.04 eV (3.3%), where the percentages are of those energies' mean size. By rev-vdW-DF2's static energies this ending would take up more Si even at the film's Si-poor limit, so a lone fragment here binds to a face that would probably be partly covered. The solid TiSi2 of a cycle's reactions is the usual form, against which this one's static energy is -0.015 eV an atom in rev-vdW-DF2. The film is taken to be this form of the crystal, though it may grow in another, or be amorphous.", "method": "Plane-wave PAW DFT in our DFT code. rev-vdW-DF2 made the structures and vibrations, from starts that learned potentials proposed, and r²SCAN+rVV10, optB88-vdW and RPBE are single points on those structures. optB88-vdW is close kin to rev-vdW-DF2, so their agreement shows little. RPBE has no dispersion, so it binds large fragments too weakly, to the slab and to each other. A star marks what is adsorbed. Energies are electronic, with no zero-point energy unless they say so. PET-MAD ran with D3 dispersion. The slab is Ti30Si60, with its lowest 50 atoms held, in a cell of 1.36 nm² by 25 Å, with a dipole correction. Its k-mesh is 2×2 shifted for structures and 3×3 for energies, which are extrapolated from a Gaussian smearing of 0.2 eV. Each energy had a search for lower electronic states. rev-vdW-DF2's also tested for a magnet, and the other methods have spin only where it found one. Each layer is the lowest that was found with every copy whole and touching the slab, and with no atom of the slab over about 1.8 Å from its site. It has to repeat with the cell, so an order that doesn't fit is missed. Copies may not come within bonding distance, of about 1.25 single bonds, except by metal, Si or B atoms, or as bare P. Nothing here tests a layer against breaking up, or against a compound of the film.", "known_errors": ["Against 9 binding energies of H, O and small molecules on Ru, Rh and Ir, derived from measurements, the mean absolute error was 0.33 eV (29% of the mean size) in rev-vdW-DF2, 0.49 (43%) in r²SCAN+rVV10, 0.33 (29%) in optB88-vdW and 0.29 (25%) in RPBE. In rev-vdW-DF2, all of them were too strong. RPBE's error is mostly that of NH₃ and two alkanes, which it binds too weakly or not at all. In rev-vdW-DF2, 7 differences between them of over 0.2 eV (0.61 on average) were 25% off, and 100% had the right sign. So rev-vdW-DF2 missed our pass mark (0.2 eV and 25%, with differences under 50% off and 85% right in sign). Trends between faces are barely tested. No measured case had a halogen, a precursor or a large ligand, or was on Mo or a compound.", "Against the 7 densest layers seen in vacuum on Ru and Rh, the mean absolute error was 0.10 of a layer (17% of the mean size) in rev-vdW-DF2, 0.14 (23%) in r²SCAN+rVV10, 0.10 (17%) in optB88-vdW and 0.08 (14%) in RPBE. Ours end where one more molecule binds by under 30 kT, partly at assumed temperatures, and Cl's and Br's were 56% and 31% too dense in rev-vdW-DF2, though slow sticking may limit the measured ones. Against 2 measured falls of binding with coverage on Ru, the mean absolute error was 0.18 eV (41% of the mean size) in rev-vdW-DF2, 0.15 (34%) in r²SCAN+rVV10, 0.18 (40%) in optB88-vdW and 0.07 (16%) in RPBE. So rev-vdW-DF2 met our pass mark (20% in the layers, and 0.2 eV and 50% in the falls). No measured case was of a large ligand, or on Mo or a compound.", "For 42 random fragments and faces, a search twice as long from another seed differed by 0.010 eV a copy on average over 216 counts (4% of their mean change with coverage), and 0.24 at worst, where no atom of the slab had moved by over 0.8 Å. Where one had, it was 0.037 eV a copy on average over 69 counts (11% of their mean change with coverage), and 0.23 at worst.", "In 54 random cases with no spin in the narrower cells, VASP's r²SCAN+rVV10 gave the changes in a copy's mean energy with coverage within 0.011 eV of this program's on average (2.4% of their mean size), and 0.05 eV at worst."], "search": "At each count the learned potential PET-MAD began 80 to 112 relaxations, of ordered and random arrangements and of changes to the lowest. Another learned potential also ranked the lowest, with short anneals. DFT relaxed up to 4 of each count, and a lower one may exist.", "reaction": "2 CH4(g) → CH3C* + 2.5 H2(g)", "how_to_read": "A further copy's energy is the mean for those added since the row before. Structures have z from the clean slab's highest atom, and leave out H. Distances between copies leave out H. Only the last listed copy vibrates, with everything else still, and it needn't be a typical one.", "clean_face_in_rev-vdW-DF2": {"sides_Å": [[11.71, 0.0], [-1.65, 11.59]], "repeats_of_its_smallest_cell": 5, "work_function_eV": 4.95, "highest_atoms_Å": "Si 8.72 1.95 -2.32; Si 6.04 4.27 -2.32; Si 9.74 11.22 -2.32; Si 0.70 8.90 -2.32; Si 3.37 6.58 -2.32; Si 4.95 11.10 -1.83; Si 3.93 1.83 -1.83; Si 7.62 8.78 -1.83; Si 10.29 6.46 -1.83; Si 1.26 4.14 -1.83; Ti 3.24 9.13 -1.30; Ti 0.57 11.44 -1.30; Ti 5.91 6.81 -1.30; Ti 8.58 4.49 -1.31; Ti 11.25 2.17 -1.31; Ti 6.46 2.05 -1.03; Ti 3.79 4.37 -1.03; Ti 7.48 11.32 -1.03; Ti 10.16 9.00 -1.03; Ti 1.12 6.68 -1.03; Si 4.80 0.13 -0.28; Si 2.12 2.45 -0.28; Si 5.81 9.41 -0.28; Si 8.49 7.08 -0.28; Si -0.55 4.76 -0.28; Si 0.87 9.10 0.00; Si 9.91 11.42 0.00; Si 3.55 6.78 0.00; Si 6.22 4.46 0.00; Si 8.89 2.14 0.00"}, "layers": [{"copies": 1, "per_nm²": 0.7, "each_further_copy_eV": {"rev-vdW-DF2": 1.42, "r²SCAN+rVV10": 1.54, "optB88-vdW": 1.41, "RPBE": 2.07, "range": "0.66 eV, 41% of their mean size (0.13 eV without RPBE)", "signs": "agree"}, "in_rev-vdW-DF2": {"copies_by_their_bonds": {"C to 2 Si and 2 Ti": 1}, "bonds_to_the_slab_Å": {"C–Si": "1.85 to 1.89", "C–Ti": "2.43 to 2.52"}, "mean_bader_charge_e": -1.73, "work_function_eV": 4.71, "largest_move_of_a_slab_atom_Å": 0.11, "the_last_copy's_wavenumbers_cm-1": "57 82 196 295 311 673 939 989 1037 1353 1425 1431 2914 2973 2991", "structure_Å": "C 2.13 10.46 0.45; C 2.25 10.53 1.99"}}, {"copies": 5, "per_nm²": 3.7, "each_further_copy_eV": {"rev-vdW-DF2": 1.38, "r²SCAN+rVV10": 1.52, "optB88-vdW": 1.38, "RPBE": 2.14, "range": "0.76 eV, 47% of their mean size (0.14 eV without RPBE)", "signs": "agree"}, "mean_of_all_copies_eV": {"rev-vdW-DF2": 1.39, "r²SCAN+rVV10": 1.52, "optB88-vdW": 1.39, "RPBE": 2.12}, "in_rev-vdW-DF2": {"copies_by_their_bonds": {"C to 2 Si and 2 Ti": 5}, "bonds_to_the_slab_Å": {"C–Si": "1.86 to 1.89", "C–Ti": "2.38 to 2.50"}, "to_the_nearest_other_copy_Å": "3.54", "mean_bader_charge_e": -1.73, "work_function_eV": 3.94, "largest_move_of_a_slab_atom_Å": 0.11, "the_last_copy's_wavenumbers_cm-1": "152 180 221 315 333 659 952 987 1037 1349 1431 1437 2910 2969 3020", "structure_Å": "C 10.16 3.50 0.44; C 10.32 3.53 1.99; C 7.49 5.82 0.44; C 7.65 5.85 1.98; C 4.82 8.14 0.44; C 4.98 8.17 1.98; C 2.15 10.45 0.44; C 2.30 10.48 1.99; C 1.13 1.18 0.44; C 1.29 1.22 1.98"}}, {"copies": 7, "per_nm²": 5.2, "each_further_copy_eV": {"rev-vdW-DF2": 2.23, "r²SCAN+rVV10": 2.45, "optB88-vdW": 2.19, "RPBE": 3.02, "range": "0.83 eV, 34% of their mean size (0.26 eV without RPBE)", "signs": "agree"}, "mean_of_all_copies_eV": {"rev-vdW-DF2": 1.63, "r²SCAN+rVV10": 1.79, "optB88-vdW": 1.62, "RPBE": 2.38}, "in_rev-vdW-DF2": {"copies_by_their_bonds": {"C to 2 Si and 2 Ti": 5, "C to 1 Si and 2 Ti": 2}, "bonds_to_the_slab_Å": {"C–Si": "1.79 to 1.91", "C–Ti": "2.23 to 2.58"}, "to_the_nearest_other_copy_Å": "3.45 to 3.50", "mean_bader_charge_e": -1.65, "work_function_eV": 3.89, "largest_move_of_a_slab_atom_Å": 0.17, "the_last_copy_is_bonded": "C to 1 Si and 2 Ti", "the_last_copy's_wavenumbers_cm-1": "133 163 222 258 336 530 983 989 1114 1337 1406 1421 2873 2925 2927", "structure_Å": "C 4.76 8.26 0.51; C 4.73 8.29 2.06; C 10.11 3.65 0.51; C 10.16 3.80 2.05; C 1.05 1.20 0.44; C 1.06 1.25 1.99; C 7.86 1.00 0.52; C 7.48 0.56 1.92; C 2.04 10.54 0.44; C 2.12 10.70 1.98; C 7.41 5.92 0.42; C 7.44 6.07 1.97; C 2.53 5.61 0.52; C 2.14 5.18 1.91"}}, {"copies": 10, "per_nm²": 7.4, "each_further_copy_eV": {"rev-vdW-DF2": 2.51, "r²SCAN+rVV10": 2.74, "optB88-vdW": 2.46, "RPBE": 3.42, "range": "0.96 eV, 35% of their mean size (0.28 eV without RPBE)", "signs": "agree"}, "mean_of_all_copies_eV": {"rev-vdW-DF2": 1.89, "r²SCAN+rVV10": 2.08, "optB88-vdW": 1.87, "RPBE": 2.69}, "in_rev-vdW-DF2": {"copies_by_their_bonds": {"C to 1 Si and 2 Ti": 5, "C to 2 Si and 2 Ti": 5}, "bonds_to_the_slab_Å": {"C–Si": "1.79 to 1.85", "C–Ti": "2.24 to 2.54"}, "to_the_nearest_other_copy_Å": "3.48", "mean_bader_charge_e": -1.59, "work_function_eV": 3.7, "largest_move_of_a_slab_atom_Å": 0.13, "the_last_copy_is_bonded": "C to 2 Si and 2 Ti", "the_last_copy's_wavenumbers_cm-1": "151 181 219 310 329 696 979 986 1038 1347 1430 1438 2909 2976 3016", "structure_Å": "C 5.16 3.29 0.53; C 4.82 2.84 1.93; C -0.18 7.93 0.53; C -0.52 7.48 1.93; C 2.49 5.61 0.53; C 2.15 5.16 1.93; C 7.84 0.97 0.53; C 7.49 0.52 1.93; C 2.08 10.58 0.49; C 2.08 10.66 2.03; C 1.05 1.30 0.49; C 1.04 1.37 2.03; C 8.86 10.25 0.53; C 8.52 9.80 1.93; C 4.74 8.26 0.49; C 4.73 8.32 2.03; C 7.42 5.94 0.49; C 7.41 6.02 2.03; C 10.09 3.62 0.49; C 10.08 3.69 2.03"}}, {"copies": 11, "per_nm²": 8.1, "each_further_copy_eV": {"rev-vdW-DF2": 4.24, "r²SCAN+rVV10": 4.35, "optB88-vdW": 4.24, "RPBE": 5.21, "range": "0.97 eV, 22% of their mean size (0.11 eV without RPBE)", "signs": "agree"}, "mean_of_all_copies_eV": {"rev-vdW-DF2": 2.11, "r²SCAN+rVV10": 2.28, "optB88-vdW": 2.09, "RPBE": 2.92}, "in_rev-vdW-DF2": {"copies_by_their_bonds": {"C to 2 Si and 2 Ti": 6, "C to 2 Si and 1 Ti": 4, "C to 1 Si and 1 Ti": 1}, "bonds_to_the_slab_Å": {"C–Si": "1.80 to 2.21", "C–Ti": "1.97 to 2.58"}, "to_the_nearest_other_copy_Å": "2.74 to 3.21", "mean_bader_charge_e": -1.58, "work_function_eV": 3.49, "largest_move_of_a_slab_atom_Å": 0.29, "the_last_copy_is_bonded": "C to 2 Si and 2 Ti", "the_last_copy's_wavenumbers_cm-1": "217 280 314 331 354 740 954 982 1041 1342 1430 1441 2936 2992 3009", "structure_Å": "C 10.34 3.62 0.46; C 10.60 3.89 1.96; C 10.61 9.62 0.85; C 10.07 9.02 2.15; C 1.19 1.19 0.44; C 1.29 1.37 1.98; C 7.34 6.16 0.43; C 7.41 6.54 1.93; C 5.89 0.95 0.59; C 6.38 0.51 1.93; C 7.43 3.21 0.70; C 7.48 3.40 2.23; C 9.85 0.51 0.76; C 9.84 0.30 2.29; C 4.39 5.03 0.88; C 3.90 4.36 2.16; C 1.70 7.27 0.76; C 1.66 7.29 2.28; C 4.77 8.21 0.44; C 4.85 8.36 1.99; C 1.90 10.46 0.43; C 1.92 10.78 1.95"}}, {"copies": 12, "per_nm²": 8.8, "mean_of_all_copies_eV": {"rev-vdW-DF2": 2.27, "r²SCAN+rVV10": 2.45, "optB88-vdW": 2.25, "RPBE": 3.13}, "in_rev-vdW-DF2": {"copies_by_their_bonds": {"C to 2 Si and 1 Ti": 5, "C to 2 Si and 2 Ti": 5, "C to 1 Si and 2 Ti": 1, "C to 1 Si and 1 Ti": 1}, "bonds_to_the_slab_Å": {"C–Si": "1.80 to 2.08", "C–Ti": "2.00 to 2.61"}, "to_the_nearest_other_copy_Å": "2.95 to 3.18", "mean_bader_charge_e": -1.6, "work_function_eV": 3.56, "largest_move_of_a_slab_atom_Å": 0.92, "the_last_copy_is_bonded": "C to 2 Si and 1 Ti", "the_last_copy's_wavenumbers_cm-1": "172 195 313 367 396 553 999 1008 1070 1335 1423 1430 2872 2932 2957", "structure_Å": "C 4.31 4.92 0.73; C 4.17 4.90 2.24; C 0.28 10.17 0.55; C 0.15 10.34 2.06; C 4.72 8.07 0.39; C 4.62 8.32 1.92; C 9.94 3.95 0.45; C 9.98 4.38 1.93; C 9.33 8.37 0.73; C 8.92 8.81 2.10; C 0.98 1.52 0.46; C 1.11 2.17 1.85; C 7.31 5.90 0.41; C 7.35 6.09 1.95; C 5.49 11.06 0.58; C 5.67 11.19 2.08; C 4.38 0.92 -0.15; C 4.05 1.43 1.25; C 7.00 2.86 1.04; C 6.78 2.71 2.56; C 9.80 0.98 0.75; C 10.09 0.95 2.26; C 1.78 7.17 0.88; C 1.13 6.68 2.16"}}, {"copies": 15, "per_nm²": 11.1, "mean_of_all_copies_eV": {"rev-vdW-DF2": 2.61, "r²SCAN+rVV10": 2.79, "optB88-vdW": 2.6, "RPBE": 3.56}, "in_rev-vdW-DF2": {"copies_by_their_bonds": {"C to 2 Si and 2 Ti": 8, "C to 2 Si and 1 Ti": 6, "C to 2 Si": 1}, "bonds_to_the_slab_Å": {"C–Si": "1.81 to 2.08", "C–Ti": "2.04 to 2.66"}, "to_the_nearest_other_copy_Å": "2.70 to 3.03", "mean_bader_charge_e": -1.67, "work_function_eV": 3.24, "largest_move_of_a_slab_atom_Å": 0.89, "the_last_copy_is_bonded": "C to 2 Si and 2 Ti", "the_last_copy's_wavenumbers_cm-1": "247 344 368 376 396 768 966 1046 1064 1337 1390 1440 2924 3028 3125", "structure_Å": "C 1.60 4.38 0.47; C 1.83 4.43 1.96; C 2.18 10.27 0.49; C 2.32 10.36 2.03; C 10.12 3.70 0.48; C 10.33 3.80 2.01; C 4.42 5.18 0.74; C 4.60 5.07 2.27; C 7.39 9.21 0.88; C 7.53 9.34 2.38; C 6.89 -0.28 0.72; C 6.96 0.09 2.20; C 1.61 7.34 1.02; C 1.17 7.19 2.50; C 9.61 7.06 -0.27; C 10.23 6.72 1.05; C 4.58 8.18 0.38; C 4.63 8.25 1.94; C 7.21 3.09 0.73; C 7.18 3.08 2.27; C 7.22 6.06 0.48; C 7.57 6.26 1.97; C 1.34 1.19 0.45; C 1.44 1.34 1.98; C -0.79 9.78 0.71; C -0.86 9.85 2.24; C 10.10 0.72 0.67; C 10.13 0.84 2.20; C 4.46 1.27 -0.34; C 4.29 1.90 1.02"}}], "denser_layers": "With 16 copies PET-MAD's relaxations left no such layer: two copies came within bonding distance (32 starts). DFT didn't try that count. So the last row is where the search ended, and a real layer may saturate before or after it.", "whether_the_methods_agree_on_further_copies": {"margin_eV": 0.05, "on_each_member's_sign": {"agree": 5, "disagree": 0}, "on_each_pair's_order": {"agree": 9, "disagree": 0, "too_close_to_tell": 1}}, "doubts": ["Some of these results are doubtful; see the notes after them."], "notes_on_the_results": {"doubts": ["With 12, 15 in the cell, atoms of the slab move by up to 0.9 Å, which the listed structures don't show. So those energies include a lifting of atoms or a rebuilding of the face, which wasn't searched for itself. They can lie several eV a cell above the lowest, so no further copy's energy is listed between such a row and the next."]}, "run_times": ["a search for a fragment's layers with the learned potential PET-MAD (190 atoms): 4,058 s on 16 vCPUs (AMD EPYC).", "anneals by molecular dynamics, and relaxations with a learned potential, and not DFT, 7 runs (95 to 165 atoms): 98 to 192 s each on one shared H100.", "relaxations with a learned potential, and not DFT, 7 runs (95 to 165 atoms): 1 to 4 s each on one shared H100.", "rev-vdW-DF2 relaxation of a slab in our DFT code, 29 runs (90 to 165 atoms): 52 to 977 s each on 16 vCPUs (AMD EPYC, Intel Xeon).", "rev-vdW-DF2 single point on a slab in our DFT code, with a search for lower electronic states, 9 runs (90 to 165 atoms): 31 to 866 s each on 16 vCPUs (AMD EPYC, Intel Xeon).", "r²SCAN+rVV10 single point on a slab in our DFT code, with a search for lower electronic states, 8 runs (90 to 165 atoms): 119 to 578 s each on 16 vCPUs (AMD EPYC, Intel Xeon).", "optB88-vdW single point on a slab in our DFT code, with a search for lower electronic states, 8 runs (90 to 165 atoms): 33 to 194 s each on 16 vCPUs (AMD EPYC, Intel Xeon).", "RPBE single point on a slab in our DFT code, with a search for lower electronic states, 8 runs (90 to 165 atoms): 34 to 86 s each on 16 vCPUs (AMD EPYC, Intel Xeon).", "rev-vdW-DF2 force constants of an adsorbate by finite differences in our DFT code, 7 runs (95 to 165 atoms): 433 to 1,136 s each on 16 vCPUs (AMD EPYC, Intel Xeon)."]}